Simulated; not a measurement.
{"formula": "AgInS2", "space_group": "R-3m", "property": "point defect", "of": {"defect": "Er on Ag's site"}, "method": {"name": "r²SCAN supercell at one k-point, searched from several starting structures in PBEsol, corrected for its size, and set against HSE06's band edges, with the 4f electrons of Er held in the core, as many as Er³⁺ has", "program": "VASP 6.6.1, with our DFT code for the band edges and the permittivity, and pydefect 0.10.1 for the correction", "known_error": "This sort of defect wasn't checked systematically, but donors' levels deeper than 0.1 eV were 0.4 eV from measured ones on average, and anion vacancies' 0.6 eV; any level at which the 4f shell of Er gains or loses an electron is missing, and so is any charge that needs one; formation energies were 0.5 eV off for Schottky and Frenkel pairs, nearly all in halides, and a like calculation of neutral oxygen vacancies was 0.8 eV off."}, "notes": ["Charges from +2 to 0 were calculated, in a supercell of 48 atoms whose images lie 10.2 Å apart. There, at one mean-value k-point, away from Γ, VASP relaxed eight defect structures with PBEsol, and then, with r²SCAN, the best at each charge that the defect held. A relaxation stops, often at its first step in the second functional, once it is predicted to gain under 4 meV more in the first or 8 meV in the second, and that gain is counted. One that runs out of steps may have up to 50 meV left. The size correction (after Kumagai and Oba) uses a static permittivity of 17 to 28 by axis. Across a direct gap of only 0.43 eV that permittivity may be too large, and so the correction too small.", "Only the nearest neighbours are listed, so longer bonds may be left out.", "The remaining notes are on the crystal's structure and ground state.", "The measured crystal that matches it was made under high pressure, and may be only metastable at normal pressure.", "A real form can lie above another if it is made at high pressure or temperature. DFT can also misrank two forms, as r²SCAN puts rutile above anatase, and hcp Co above bcc.", "r²SCAN puts Cu's and Ag's filled d levels too high, so such a compound's gap is typically 0.6 to 1.1 eV too narrow, and can close."], "caution": "Some of these results are doubtful; see the notes after them.", "values": {"host_band_gap_eV": 0.91, "stable_charges": [2, 1, 0], "further_charges_may_be_stable": true, "transition_levels": [{"charges": "+2/+1", "above_valence_band_eV": 0.87, "below_conduction_band_eV": 0.04, "kind": "shallow donor"}, {"charges": "+1/0", "above_valence_band_eV": 0.9, "below_conduction_band_eV": 0.01, "kind": "shallow donor"}], "formation_energy_with_fermi_level_at_valence_band_top_eV": {"+2": -1.04, "+1": -0.17, "0": 0.73}, "formation_energy_with_fermi_level_in_mid_gap_eV": -0.13, "growth_for_these_energies": {"favours_the_defect": "most", "chemical_potentials_from_elements_at_0_K_eV": {"Er": -5.5, "Ag": 0.0}, "in_equilibrium_with": ["the phases into which the crystal would decompose, in its place", "elemental Ag", "solid AgIn₅S₈ from the Materials Project", "solid ErAgS₂"]}}, "structure": {"cell": {"a": 3.787, "c": 19.266}, "sites": [["Ag", "3a", 0, 0, 0], ["In", "3b", 0, 0, 0.5], ["S", "6c", 0, 0, 0.2442]], "relaxed_in": "r²SCAN", "starting_structure": "a calculated one from the Materials Project"}, "ground_state": {"method": "r²SCAN", "program": "our DFT code", "energy_above_hull_meV_per_atom": 44, "magnetic_order": "none"}, "notes_on_the_results": {"notes": ["Aligned by the mean electrostatic potential, HSE06's valence-band top lies 0.45 eV below r²SCAN's, and its conduction-band bottom 0.07 eV above r²SCAN's, whose gap is 0.38 eV with the supercell's settings. Unless it is said below, a deep level stays put while those edges move, so its depth changes by that edge's shift.", "The level (+2/+1) is shallow: no deeper state of its electron was found by a search that began in PBEsol, and a hydrogen-like model with a calculated band mass of 0.43 free-electron masses binds it by roughly 0.04 eV. The level (+1/0) is shallow: no deeper state of its electron was found by a search that began in PBEsol, and a hydrogen-like model with a calculated band mass of 0.43 free-electron masses binds it by roughly 0.01 eV.", "At a charge of +2, it has 6 S at 2.74 Å, where Ag had 6 S at 2.78 Å.", "These energies put the crystal 13 meV per atom above its competing phases of other formulas, which is within the functional's error, so it is taken as level with them, which narrows the chemical potentials' range or fixes them.", "The 4f electrons of Er are held in the core, so any band edge, level or trapping that they would bring is left out. No run was made at a negative charge, since the search stops where PBEsol shows no level of the defect's own for more electrons, so such a state isn't ruled out.", "With the Fermi level less than 0.52 eV above the valence-band top its energy is below zero, so it would form until it had pushed the Fermi level back.", "The remaining notes are on the crystal's structure and ground state.", "The crystal lies 44 meV per atom above another structure of this formula, a measured one (COD 1509402) in space group I-42d."]}, "run_times": {"this_property": ["Our DFT code, r²SCAN single point (4 atoms, 108 k-points): 2 s on 4 vCPUs (AMD EPYC).", "Our DFT code, HSE06 single point with band energies (4 atoms, 196 k-points, bands at 2 k-points): 20 s on 16 vCPUs (AMD EPYC).", "Our DFT code, HSE06 single point (4 atoms, 196 k-points): 10 s on 16 vCPUs (AMD EPYC).", "Our DFT code, r²SCAN single point with band energies (4 atoms, 256 k-points, bands at 4 k-points): 3 s on 4 vCPUs (AMD EPYC).", "Our DFT code, r²SCAN DFPT Γ-point phonons, permittivity and Born charges with their ground state (4 atoms, 500 k-points, 2,916-point k-mesh for the density and further k-points of its own for the field's response): 32 s on 16 vCPUs (AMD EPYC).", "pydefect, finite-size charge corrections, 4 runs: 2 to 3 s each on 4 vCPUs, summing to 9 s.", "Its runs, timed or not, include those on the perfect crystal, and any on an element, but not those behind its hull of competing phases."]}}